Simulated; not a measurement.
{"formula": "Ba2BiAlTe5", "space_group": "Cmc2_1", "property": "infrared spectrum", "method": {"name": "r²SCAN+rVV10, from the harmonic vibrations at Γ and the Born charges, with the response to a field in r²SCAN", "program": "dft", "known_error": "In our tests of r²SCAN on 200 measured infrared and Raman lines of 41 crystals, half of the frequencies were within 1.6% and nine in ten within 7%, soft ones worst, but no intensity was compared with a measurement."}, "notes": ["By symmetry, the optical modes are 9A2, seen in Raman spectra alone; and 17A1 + 8B1 + 17B2, seen in both Raman and infrared spectra.", "The lines are at their harmonic, transverse frequencies. Stability away from Γ wasn't calculated. Only some are described one by one, mostly the strongest. Intensities are areas, averaged over directions and for a mole of the formula as it's written. A relative one has the largest as 100. Brackets give the direction of the field that is absorbed. Only the main shares of the kinetic energy are given. A line with no motion named may still stretch bonds.", "r²SCAN can greatly overstate the polar distortion of a salt of Pb or Bi, and the frequencies and the static permittivity may then be well off.", "The values leave out spin–orbit coupling.", "The remaining notes are on the crystal's structure and ground state.", "Without spin–orbit coupling, the gap in r²SCAN+rVV10 of a compound of Pb, Bi or Po can be far wider than the real one, as it is in PbTe and Bi₂Te₃.", "With spin–orbit coupling a gap in r²SCAN+rVV10 is usually too narrow, so it needn't be nearer the real one than the gap without."], "caution": "Some of these results are doubtful; see the notes after them.", "values": {"infrared_active_lines": 42, "strongest_line_cm-1": 231, "its_intensity_km_per_mol": 341, "total_intensity_km_per_mol": 2103, "highest_polar_longitudinal_frequency_cm-1": 342, "lines": [{"frequency_cm-1": 16, "symmetry": "A1 (∥ c)", "relative_intensity": 1, "raman_active": true, "kinetic_energy": "Te 66%, Bi 17%"}, {"frequency_cm-1": 66, "symmetry": "B1 (∥ a)", "relative_intensity": 82, "raman_active": true, "kinetic_energy": "Te 80%, Bi 19%"}, {"frequency_cm-1": 106, "symmetry": "A1 (∥ c)", "relative_intensity": 22, "raman_active": true, "kinetic_energy": "Te 50%, Ba 31%, Bi 19%"}, {"frequency_cm-1": 112, "symmetry": "B1 (∥ a)", "relative_intensity": 69, "raman_active": true, "kinetic_energy": "Te 56%, Ba 43%"}, {"frequency_cm-1": 117, "symmetry": "B2 (∥ b)", "relative_intensity": 40, "raman_active": true, "kinetic_energy": "Te 62%, Ba 29%"}, {"frequency_cm-1": 118, "symmetry": "A1 (∥ c)", "relative_intensity": 28, "raman_active": true, "kinetic_energy": "Te 67%, Ba 28%"}, {"frequency_cm-1": 231, "symmetry": "B1 (∥ a)", "relative_intensity": 100, "raman_active": true, "kinetic_energy": "Al 86%", "motion": "stretches Al–Te"}, {"frequency_cm-1": 280, "symmetry": "B2 (∥ b)", "relative_intensity": 67, "raman_active": true, "kinetic_energy": "Al 88%", "motion": "stretches Al–Te"}, {"frequency_cm-1": 335, "symmetry": "A1 (∥ c)", "relative_intensity": 46, "raman_active": true, "kinetic_energy": "Al 90%", "motion": "stretches Al–Te"}, {"frequency_cm-1": 341, "symmetry": "B2 (∥ b)", "relative_intensity": 9, "raman_active": true, "kinetic_energy": "Al 89%", "motion": "stretches Al–Te"}], "all_absorbing_lines_cm-1": [16, 31, 32, 39, 46, 47, 51, 51, 57, 59, 61, 64, 66, 71, 76, 78, 82, 83, 86, 90, 91, 95, 99, 105, 106, 106, 112, 114, 117, 118, 120, 120, 126, 127, 130, 131, 134, 231, 280, 286, 335, 341], "their_relative_intensities": [1, 0, 1, 11, 6, 12, 2, 0, 14, 2, 0, 15, 82, 3, 5, 2, 0, 4, 0, 0, 7, 3, 3, 21, 0, 22, 69, 15, 40, 28, 7, 0, 13, 0, 3, 1, 1, 100, 67, 0, 46, 9]}, "structure": {"cell": {"a": 4.511, "b": 20.167, "c": 14.237}, "sites": [["Ba", "4a", 0, 0.116, 0], ["Ba", "4a", 0, 0.126, 0.3605], ["Bi", "4a", 0, 0.2055, 0.6579], ["Al", "4a", 0, 0.4414, 0.264], ["Te", "4a", 0, 0.0365, 0.6617], ["Te", "4a", 0, 0.2898, 0.0111], ["Te", "4a", 0, 0.3149, 0.3172], ["Te", "4a", 0, 0.3519, 0.679], ["Te", "4a", 0, 0.5042, 0.422]], "relaxed_in": "r²SCAN+rVV10", "starting_structure": "a calculated one from the Alexandria database"}, "ground_state": {"method": "r²SCAN+rVV10", "program": "dft", "energy_above_hull_meV_per_atom": 0, "magnetic_order": "none"}, "notes_on_the_results": {"notes": ["The second strongest line, at 66 cm⁻¹, is 82% as strong as the strongest, so a small error could make them change places.", "The Born charges, as means over directions and each element's atoms, are 2.86 for Ba, 4.62 for Bi, 2.30 for Al and −2.53 for Te.", "The lowest vibration at Γ, at 16 cm⁻¹, is too near zero to tell whether the crystal would distort."]}, "run_times": {"this_property": ["r²SCAN+rVV10 finite-difference Γ-point phonons with their ground state (18 atoms, 24 k-points): 35 min on 16 vCPUs (AMD EPYC).", "r²SCAN DFPT permittivity and Born charges with their ground state (18 atoms, 24 k-points, 320-point k-mesh for the field's response in a reduced basis): 10 min on 16 vCPUs (AMD EPYC).", "Together these used 12 vCPU-hours."]}}